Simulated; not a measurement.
{"formula": "Rb3Dy2TmTe6", "space_group": "C2/m", "property": "band gap", "method": {"name": "HSE06, without phonons or spin–orbit coupling", "program": "our DFT code", "known_error": "In our tests on six semiconductors with 4f electrons in the core, HSE06's gap was narrower than the measured one, mostly an edge of absorption, by 0.35 eV on average and by up to 0.6."}, "notes": ["Spin–orbit coupling, which is left out, may narrow this gap.", "In our tests on 257 tellurides, it took 0.2 eV off the gap in the median, and up to 0.6.", "HSE06's band edges were sought on its k-mesh, at points where the ground state's bands lie at or near their edges, and where its own levels pointed to a narrower gap. So a place that symmetry doesn't fix is usually taken from those bands, and is only rough.", "Real 4f levels can lie within the gap, and absorb light below it.", "The gap with spin–orbit coupling isn't calculated, since our PAW files with 4f electrons in the core are only scalar-relativistic.", "Coordinates of k are in the reciprocal axes of the conventional cell.", "The remaining notes are on the crystal's structure and ground state.", "Dy and Tm are calculated as trivalent, with their 4f electrons held in the core, so those moments and levels are left out. Their PAW files are pslibrary's, regenerated with an added f projector that was set by agreement with VASP.", "Tm's empty 4f level may really lie below the conduction band, and narrow the gap."], "structure": {"cell": {"a": 7.725, "b": 13.38, "c": 8.815, "beta": 106.98}, "sites": [["Rb", "2a", 0, 0, 0], ["Rb", "4g", 0, 0.3323, 0], ["Dy", "4h", 0, 0.1665, 0.5], ["Tm", "2d", 0, 0.5, 0.5], ["Te", "4i", 0.2366, 0, 0.701], ["Te", "8j", 0.232, 0.3348, 0.7005]], "relaxed_in": "r²SCAN+rVV10", "starting_structure": "a calculated one from the Alexandria database"}, "values": {"band_gap_eV": 1.96, "gap_type": "indirect", "valence_top_at": "Γ", "conduction_bottom_at": "zone-boundary point k = (0, 1, 0)", "least_direct_gap_eV": 2.65, "least_direct_gap_at": "near k = (0, 0.85, 0)", "band_gap_with_spin_orbit_eV": null}, "ground_state": {"method": "r²SCAN+rVV10", "program": "our DFT code", "energy_above_hull_meV_per_atom": 0, "band_gap_eV": 1.59, "magnetic_order_without_4f_moments": "none"}, "run_times": {"this_property": ["Our DFT code, HSE06 single point with band energies (12 atoms, 3×3×3 k-mesh, bands at 7 k-points): 7.1 min on 16 vCPUs (Intel Xeon)."]}}